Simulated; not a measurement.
{"formula": "Na2In2SiS6", "space_group": "Cc", "property": "relaxed structure and ground state", "method": {"name": "r²SCANh", "program": "dft", "in_general": "The crystal is relaxed with density functional theory in a plane-wave PAW code, using r²SCANh, a hybrid of r²SCAN with a tenth of exact exchange, with spin. DFT starts from a learned potential's guess (PET-MAD or PET-OMat) where that lies near the starting structure, and from the starting structure too where the guess goes far. A few collinear magnetic orders are tried wherever a moment survives, and the relaxation keeps the starting symmetry unless such an order lowers it. All this is at 0 K, for perfectly ordered crystals, without zero-point energy, spin–orbit coupling, a Hubbard U or long-range dispersion forces. Here r²SCAN relaxes each crystal first and searches its magnetic orders. r²SCANh then relaxes it again on a coarser k-mesh, and its energy is corrected to the usual mesh by the change that r²SCAN shows between the two. That leaves an error of about 2 meV per atom in an insulator, and up to 20 in a metal. Where both functionals give a crystal no moments and a gap of over 0.15 eV, and r²SCAN shows that the coarser mesh displaces its structure, that is corrected in the same way."}, "values": {"volume_Å3_per_atom": 25.15, "density_g_per_cm3": 2.98, "formation_energy_eV_per_atom": -1.055, "band_gap_eV": 3.51, "least_direct_gap_eV": 3.51, "magnetic_order": "none"}, "structure": {"cell": {"a": 12.005, "b": 7.895, "c": 12.297, "beta": 108.24}, "sites": [["Na", "4a", 0, 0.0714, 0], ["Na", "4a", 0.2202, 0.2908, 0.6808], ["In", "4a", 0.0437, 0.412, 0.3174], ["In", "4a", 0.3611, 0.0523, 0.0155], ["Si", "4a", 0.2981, 0.2174, 0.259], ["S", "4a", 0.0237, 0.2794, 0.4897], ["S", "4a", 0.224, 0.0073, 0.319], ["S", "4a", 0.2248, 0.2345, 0.0789], ["S", "4a", 0.256, 0.443, 0.3352], ["S", "4a", 0.4215, 0.2037, 0.6333], ["S", "4a", 0.4843, 0.2178, 0.3084]], "relaxed_in": "r²SCANh", "starting_structure": "a measured one from the Crystallography Open Database", "before_relaxation": {"space_group": "Cc", "cell": {"a": 11.983, "b": 7.786, "c": 12.126, "beta": 108.15}, "sites": [["Na", "4a", 0, 0.0696, 0], ["Na", "4a", 0.2175, 0.3169, 0.661], ["In", "4a", 0.0348, 0.4168, 0.3085], ["In", "4a", 0.3516, 0.0585, 0.0054], ["Si", "4a", 0.2909, 0.22, 0.2539], ["S", "4a", 0.0159, 0.2791, 0.4813], ["S", "4a", 0.216, 0.0031, 0.3085], ["S", "4a", 0.2194, 0.2454, 0.0715], ["S", "4a", 0.2478, 0.4441, 0.3333], ["S", "4a", 0.4147, 0.1982, 0.623], ["S", "4a", 0.4765, 0.2237, 0.3024]]}}, "measured": ["Measured at an unlisted temperature: a = 11.983 Å, b = 7.786 Å, c = 12.126 Å and β = 108.15° (Yohannan and Vidyasagar, Journal of Solid State Chemistry, 2016; COD 1561502). The relaxed volume is 3.0% larger. In the measured cell, the relaxed fractional coordinates put every atom within 0.27 Å of its measured place."], "notes_on_the_results": {"notes": ["Relaxed Na₂In₂SiS₆: space group Cc, 22 atoms in the primitive cell, 25.15 Å³ per atom, 2.98 g/cm³", "Neighbours: Na1 has 5 S at 2.77 to 3.00 Å [distorted NaS₅ trigonal bipyramid]. Na2 has 4 S at 2.75 to 2.90 Å [NaS₄ tetrahedron, angles 94 to 121°]. In1 and In2 have 4 S at 2.44 to 2.51 Å [InS₄ tetrahedron, angles 96 to 117°]. Si has 4 S (2 at 2.12, 1 at 2.13 and 1 at 2.14 Å) [SiS₄ tetrahedron, angles 104 to 115°]. S1 and S5 have 2 In at 2.44 to 2.46 Å (100 to 103° apart) and 2 Na at 2.75 to 2.79 Å. S2, S3 and S6 have 1 Si at 2.12 to 2.13 Å, 1 In at 2.48 to 2.51 Å (Si–S–In 101 to 106°) and 1 Na at 2.84 to 2.90 Å. S4 has 1 Si at 2.14 Å, 1 In at 2.50 Å and 2 Na at 2.77 and 3.00 Å. The shortest In–Si distance is 3.56 Å, Na–Si 3.60 Å, In–In 3.76 Å and Na–In 3.88 Å.", "DFT ends in this structure both from the starting structure and from a learned potential's guess. Those two relaxations were in r²SCAN, from whose result r²SCANh went on.", "Formation energy: −1.055 eV per atom, from bcc Na (space group Im-3m), tetragonal In (space group I4/mmm), Si (space group Fd-3m) and orthorhombic S₈ (space group Fddd).", "Magnetism: no moments.", "r²SCAN had relaxed the crystal to 25.26 Å³ per atom.", "Band gap (r²SCANh): 3.51 eV, direct, at Γ. On this structure r²SCAN's gap is 2.89 eV, and direct."]}, "run_times": {"this_calculation": ["The learned potential PET-MAD, first guess at the structure, which DFT may not use (22 atoms): 13 s on 4 vCPUs (AMD EPYC).", "r²SCAN single point, 4 runs (22 atoms): from 14 s (24 k-points, spin-polarised) to 24 s (72 k-points) on 16 vCPUs (Intel Xeon), summing to 78 s.", "r²SCAN single point (22 atoms, 15 k-points): 10 s on 4 vCPUs (AMD EPYC).", "r²SCAN relaxation, 2 runs (22 atoms, 6 steps): 11 s (15 k-points) and 20 s (24 k-points) on 16 vCPUs (Intel Xeon).", "r²SCANh relaxation (22 atoms, 15 k-points, 6 steps): 72 s on 16 vCPUs (Intel Xeon).", "r²SCAN single point with band energies (22 atoms, 24 k-points, bands at 50 k-points): 17 s on 16 vCPUs (AMD EPYC).", "r²SCAN single point with band energies (22 atoms, 24 k-points, bands at 5 k-points): 27 s on 4 vCPUs (AMD EPYC).", "r²SCANh single point with band energies (22 atoms, 24 k-points, bands at 1 k-point): 28 s on 32 vCPUs (AMD EPYC).", "Together these used 71 vCPU-minutes."]}}